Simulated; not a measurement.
{"formula": "Zr2NiRuBi2", "space_group": "I-42d", "property": "infrared spectrum", "method": {"name": "r²SCAN, from the harmonic vibrations at Γ and the Born charges", "program": "dft", "known_error": "In our tests of r²SCAN on 200 measured infrared and Raman lines of 41 crystals, half of the frequencies were within 1.6% and nine in ten within 7%, soft ones worst, but no intensity was compared with a measurement."}, "notes": ["By symmetry, the optical modes are 2A1 + 4B1, seen in Raman spectra alone; 5B2 + 9E, seen in both Raman and infrared spectra; and 4A2, seen in neither.", "Only a few kinds of bond are examined in naming a mode's motion, so it may also stretch others.", "The lines are at their harmonic, transverse frequencies. Stability away from Γ wasn't calculated. Intensities are areas, averaged over directions and for a mole of the formula as it's written. A relative one has the largest as 100, and is null where symmetry forbids the line. Brackets give the direction of the field that is absorbed. Only the main shares of the kinetic energy are given.", "The values leave out spin–orbit coupling.", "The remaining notes are on the crystal's structure and ground state.", "Without spin–orbit coupling, the gap in r²SCAN of a compound of Pb, Bi or Po can be far wider than the real one, as it is in PbTe and Bi₂Te₃."], "caution": "Some of these results are doubtful; see the notes after them.", "values": {"infrared_active_lines": 14, "strongest_line_cm-1": 207, "its_intensity_km_per_mol": 902, "total_intensity_km_per_mol": 2420, "highest_polar_longitudinal_frequency_cm-1": 240, "lines": [{"frequency_cm-1": 70, "symmetry": "A2", "relative_intensity": null, "raman_active": false, "kinetic_energy": "Bi 73%, Zr 27%"}, {"frequency_cm-1": 79, "symmetry": "B2 (∥ c)", "relative_intensity": 1, "raman_active": true, "kinetic_energy": "Bi 74%, Zr 18%"}, {"frequency_cm-1": 81, "symmetry": "E (⊥ c)", "relative_intensity": 0, "raman_active": true, "kinetic_energy": "Bi 76%, Zr 15%"}, {"frequency_cm-1": 83, "symmetry": "B1", "relative_intensity": null, "raman_active": true, "kinetic_energy": "Bi 76%, Zr 19%"}, {"frequency_cm-1": 86, "symmetry": "A1", "relative_intensity": null, "raman_active": true, "kinetic_energy": "Bi 79%, Zr 21%"}, {"frequency_cm-1": 97, "symmetry": "A2", "relative_intensity": null, "raman_active": false, "kinetic_energy": "Bi 80%, Zr 20%"}, {"frequency_cm-1": 107, "symmetry": "E (⊥ c)", "relative_intensity": 0, "raman_active": true, "kinetic_energy": "Bi 91%"}, {"frequency_cm-1": 156, "symmetry": "E (⊥ c)", "relative_intensity": 4, "raman_active": true, "kinetic_energy": "Zr 52%, Bi 26%, Ru 21%"}, {"frequency_cm-1": 157, "symmetry": "B2 (∥ c)", "relative_intensity": 3, "raman_active": true, "kinetic_energy": "Ru 42%, Zr 35%, Ni 15%", "motion": "stretches Ru–Bi"}, {"frequency_cm-1": 158, "symmetry": "B1", "relative_intensity": null, "raman_active": true, "kinetic_energy": "Zr 44%, Ni 30%, Ru 25%"}, {"frequency_cm-1": 164, "symmetry": "E (⊥ c)", "relative_intensity": 0, "raman_active": true, "kinetic_energy": "Zr 40%, Ni 28%, Ru 26%"}, {"frequency_cm-1": 165, "symmetry": "B2 (∥ c)", "relative_intensity": 0, "raman_active": true, "kinetic_energy": "Zr 44%, Bi 39%, Ni 15%"}, {"frequency_cm-1": 172, "symmetry": "E (⊥ c)", "relative_intensity": 0, "raman_active": true, "kinetic_energy": "Zr 77%"}, {"frequency_cm-1": 181, "symmetry": "E (⊥ c)", "relative_intensity": 0, "raman_active": true, "kinetic_energy": "Ni 47%, Ru 42%", "motion": "stretches Ni–Bi and Ru–Bi"}, {"frequency_cm-1": 189, "symmetry": "A2", "relative_intensity": null, "raman_active": false, "kinetic_energy": "Zr 73%, Bi 27%"}, {"frequency_cm-1": 191, "symmetry": "E (⊥ c)", "relative_intensity": 2, "raman_active": true, "kinetic_energy": "Zr 47%, Ni 31%, Bi 19%", "motion": "stretches Ni–Bi"}, {"frequency_cm-1": 195, "symmetry": "B1", "relative_intensity": null, "raman_active": true, "kinetic_energy": "Zr 37%, Ni 27%, Bi 23%", "motion": "stretches Ni–Bi and Ru–Bi"}, {"frequency_cm-1": 196, "symmetry": "B2 (∥ c)", "relative_intensity": 0, "raman_active": true, "kinetic_energy": "Zr 41%, Ni 26%, Bi 24%", "motion": "stretches Ni–Bi"}, {"frequency_cm-1": 199, "symmetry": "E (⊥ c)", "relative_intensity": 69, "raman_active": true, "kinetic_energy": "Ni 68%", "motion": "stretches Ni–Bi"}, {"frequency_cm-1": 201, "symmetry": "B2 (∥ c)", "relative_intensity": 87, "raman_active": true, "kinetic_energy": "Zr 37%, Ni 34%, Ru 28%"}, {"frequency_cm-1": 203, "symmetry": "A1", "relative_intensity": null, "raman_active": true, "kinetic_energy": "Zr 79%, Bi 21%"}, {"frequency_cm-1": 207, "symmetry": "E (⊥ c)", "relative_intensity": 100, "raman_active": true, "kinetic_energy": "Ru 65%, Zr 23%", "motion": "stretches Ru–Bi"}, {"frequency_cm-1": 211, "symmetry": "A2", "relative_intensity": null, "raman_active": false, "kinetic_energy": "Zr 80%, Bi 20%"}, {"frequency_cm-1": 211, "symmetry": "B1", "relative_intensity": null, "raman_active": true, "kinetic_energy": "Ru 59%, Ni 40%", "motion": "stretches Ru–Bi and Ni–Bi"}]}, "structure": {"cell": {"a": 6.333, "c": 12.638}, "sites": [["Zr", "8d", 0.2538, 0.25, 0.125], ["Ni", "4a", 0, 0, 0], ["Ru", "4b", 0, 0, 0.5], ["Bi", "8d", 0.7592, 0.25, 0.125]], "relaxed_in": "r²SCAN", "starting_structure": "a calculated one from the Open Quantum Materials Database"}, "ground_state": {"method": "r²SCAN", "program": "dft", "energy_above_hull_meV_per_atom": 0, "magnetic_order": "none"}, "notes_on_the_results": {"notes": ["The second strongest line, at 201 cm⁻¹, is 87% as strong as the strongest, so a small error could make them change places.", "The Born charges, as means over directions and each element's atoms, are 3.11 for Zr, −3.41 for Ni, −6.24 for Ru and 1.72 for Bi."]}, "run_times": {"this_property": ["r²SCAN DFPT Γ-point phonons, permittivity and Born charges with their ground state (12 atoms, 5×5×5 k-mesh, further k-points of its own for the field's response): 1.7 min on 16 vCPUs (Intel Xeon)."]}}